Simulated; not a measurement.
{"formula": "Zn2Mo3O8", "space_group": "P6_3mc", "property": "relaxed structure and ground state", "method": {"name": "PBE+U (U = 4.38 eV on Mo)", "program": "dft", "in_general": "The crystal is relaxed with density functional theory in a plane-wave PAW code, using PBE+U, with spin. That is PBE, a GGA functional, with Dudarev's U of 2.4 eV on V, 2.8 eV on Cr, 3.9 eV on Mn, 3.5 eV on Fe, 3.32 eV on Co, 6.2 eV on Ni, 4.38 eV on Mo and 6.2 eV on W. DFT starts from a learned potential's guess (PET-MAD or PET-OMat) where that lies near the starting structure, and from the starting structure too where the guess goes far. A few collinear magnetic orders are tried wherever a moment survives, and the relaxation keeps the starting symmetry unless such an order, or an order of the orbitals, lowers it. All this is at 0 K, for perfectly ordered crystals, without zero-point energy, spin–orbit coupling or long-range dispersion forces. Each U acts on the metal's d orbitals, made orthogonal to its neighbours' orbitals. The values are those that Wang et al. use (2021, Sci. Rep. 11, 15496), but we refitted V's, Cr's and Fe's to measured enthalpies, since theirs act on other orbitals and are too strong on these. With a U the d electrons can settle in several states. So where a magnetic ion's electrons have a choice of orbitals, or a magnet has little or no gap, the DFT code searches for the lowest state within the cell. Where its orbitals have less symmetry than the crystal, the atoms are free to follow.", "caveats": ["The reference energies of O₂, F₂, Cl₂ and each metal with a U, and most values of U, were fitted to measured formation enthalpies, which may have included this crystal's."]}, "structure": {"cell": {"a": 5.83, "c": 10.034}, "sites": [["Zn", "2b", "1/3", "2/3", 0], ["Zn", "2b", "1/3", "2/3", 0.4311], ["Mo", "6c", 0.1456, 0.8544, 0.6978], ["O", "2a", 0, 0, 0.0565], ["O", "2b", "1/3", "2/3", 0.8031], ["O", "6c", 0.1666, 0.8334, 0.3128], ["O", "6c", 0.4876, 0.5124, 0.5835]], "relaxed_in": "PBE+U (U = 4.38 eV on Mo)", "starting_structure": "a measured one from the Crystallography Open Database", "before_relaxation": {"space_group": "P6_3mc", "cell": {"a": 5.784, "c": 9.9}, "sites": [["Zn", "2b", "1/3", "2/3", 0], ["Zn", "2b", "1/3", "2/3", 0.4353], ["Mo", "6c", 0.146, 0.854, 0.6986], ["O", "2a", 0, 0, 0.0567], ["O", "2b", "1/3", "2/3", 0.8034], ["O", "6c", 0.1672, 0.8328, 0.3152], ["O", "6c", 0.4884, 0.5116, 0.5823]]}}, "values": {"volume_Å3_per_atom": 11.36, "density_g_per_cm3": 6.15, "formation_energy_eV_per_atom": -1.787, "band_gap_eV": 2.48, "least_direct_gap_eV": 2.48, "magnetic_order": "none"}, "measured": ["Measured at an unlisted temperature: a = 5.784 Å and c = 9.900 Å (Abe et al., Journal of Solid State Chemistry, 2009; COD 1563740). The relaxed volume is 3.0% larger. In the measured cell, the relaxed fractional coordinates put every atom within 0.04 Å of its measured place."], "notes_on_the_results": {"notes": ["Relaxed Zn₂Mo₃O₈: space group P6_3mc, 26 atoms in the primitive cell, 11.36 Å³ per atom, 6.15 g/cm³", "Neighbours: Zn1 has 4 O (1 at 1.98 and 3 at 1.99 Å) [ZnO₄ tetrahedron, angles 104 to 115°]. Zn2 has 6 O (3 at 2.06 and 3 at 2.18 Å) [ZnO₆ octahedron, angles 76 to 96°]. Mo has 6 O at 1.96 to 2.17 Å and 2 Mo at 2.55 Å [MoO₆ octahedron, uneven bonds, angles 78 to 100°]. O1 has 3 Mo at 2.04 Å. O2 has 1 Zn at 1.98 Å and 3 Mo at 2.17 Å. O3 has 2 Mo at 1.96 Å and 1 Zn at 2.06 Å. O4 has 2 Zn at 1.99 and 2.18 Å and 2 Mo at 2.09 Å. The shortest Zn–Mo distance is 3.28 Å and Zn–Zn 3.44 Å.", "Formation energy: −1.787 eV per atom, from hcp Zn (space group P6_3/mmc), Mo's fitted energy and O₂'s fitted energy.", "Magnetism: no moments survive from a start with parallel spins.", "Occupations of the d shells' natural orbitals, out of 1 for each spin, with U = 4.38 eV on Mo: Mo, 0.63, 0.58, 0.35, 0.32, 0.28 in both spins.", "Band gap (PBE+U): 2.48 eV, direct, at a point near k = (0.41, 0, 0). The valence bands are as high at a point near k = (0.44, 0.13, 0), to within 0.01 eV. The conduction bands are as low at Γ, to within 0.01 eV. Here k is in the reciprocal axes of the conventional cell."]}, "run_times": {"this_calculation": ["The learned potential PET-MAD, first guess at the structure, which DFT may not use (26 atoms): 13 s on 4 vCPUs (AMD EPYC).", "PBE+U single point, 2 runs (26 atoms): 22 s (48 k-points, spin-polarised) and 30 s (196 k-points) on 4 vCPUs (AMD EPYC).", "PBE+U relaxation (26 atoms, 48 k-points, 8 steps): 45 s on 4 vCPUs (Intel Xeon).", "PBE+U single point with band energies (26 atoms, 196 k-points, bands at 40 k-points): 12 s on 16 vCPUs (AMD EPYC).", "PBE+U single point with band energies (26 atoms, 196 k-points, bands at 22 k-points): 35 s on 4 vCPUs (AMD EPYC).", "Together these used 13 vCPU-minutes."]}}